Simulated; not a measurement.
{"step": "Pt(CH2CHCH2)* + O* → Pt(CH2CHCH)* + OH*", "face": "Pt(111)", "about": "Part of a network of reactions for the thermal atomic layer deposition of Pt on itself. The slab was cut from the crystal at rev-vdW-DF2's lattice (a = 3.954 Å), and is 6.8 Å thick, with its lowest 50% of atoms held. In rev-vdW-DF2's tests of this slab with Cl, CO and an adatom, a finer k-mesh than the energies' moved an energy of adsorption by up to 0.02 eV (1.5%), a wider cell (where the site was the same) by 0.03 eV (1.7%), and more held layers by 0.04 eV (2.7%), where the percentages are of those energies' mean size.", "method": "Plane-wave PAW DFT in our DFT code. rev-vdW-DF2 made the structures and vibrations, from starts that learned potentials proposed, and r²SCAN+rVV10, optB88-vdW and RPBE are single points on those structures. optB88-vdW is close kin to rev-vdW-DF2, so their agreement shows little, and RPBE has no dispersion, so it binds large fragments too weakly. A star marks what is adsorbed. Each fragment is alone in its cell on a clean face, where a film that grows is crowded and rough. Energies are electronic, with no zero-point energy unless they say so. The slab is Pt76, with its lowest 38 atoms held, in a cell of 1.29 nm² by 25 Å, with a dipole correction. Its k-mesh is 2×2 shifted for structures and 3×3 shifted for energies, which are extrapolated from a Gaussian smearing of 0.2 eV. Each energy had a search for lower electronic states. rev-vdW-DF2's also tested for a magnet, and the other methods have spin only where it found one. Wavenumbers are with the slab held still, so by the reduced mass the stretch of a bond to one of its atoms is too low, by up to about half where that atom is much the lighter. Reactants and products are each at their lowest found, and apart, from runs that aren't among those timed here. Atoms count as bonded within 1.22 times the sum of their covalent radii plus 0.1 Å, and hollows of different stacking aren't told apart.", "search": "The learned potential PET-MAD began 18 scans and 40 guesses with the bonds half made, and refined the lowest, which it also tried at 24 other places. Another learned potential climbed from 32 copies of the lowest tops. DFT tried 3 of the lowest paths, and a lower one may exist. Moves between sites and conformers are taken to be faster than the step. One calculator jumped between all these structures, which is the likely cause of any warning on its trajectory's energy.", "known_errors": ["Against 15 barriers of small molecules on Ru, Rh, Ir and NiAl, derived from measurements (three are those of functionals that match molecular beams, one of them RPBE), the mean absolute error was 0.41 eV (46% of the mean size) in rev-vdW-DF2, 0.50 (55%) in r²SCAN+rVV10, 0.35 (39%) in optB88-vdW and 0.16 (18%) in RPBE. On average rev-vdW-DF2 put the 7 from the gas 0.56 eV (77%) too low, the 5 splittings on the surface 0.29 eV (31%) too low and the 3 recombinations 0.28 eV (22%) too high. In rev-vdW-DF2, 29 differences between them of over 0.2 eV (0.87 on average) were 58% off, and 86% had the right sign. So rev-vdW-DF2 missed our pass mark (0.2 eV and 25%, with differences under 50% off and 85% right in sign). RPBE met it. Trends between faces are barely tested. No measured case had a halogen, a precursor or a large ligand, or was on Mo or a silicide.", "In all 26 whole reactions that were checked against tabulated enthalpies (of metal halides, carbonyls and RuO₄), all four methods put the way from the gaseous precursor to the film too far uphill, by a mean 1.6 to 1.9 eV a molecule (47% to 57% of the mean size). Their spread doesn't show this error, and how it's shared among the steps is unknown.", "A random 162 steps were searched again on PET-MAD alone, about three times as hard and from another seed. In rev-vdW-DF2 its top was over 0.1 eV lower (about 14% of a typical barrier) in 24, and that much higher in 11. Only 10 of the lower ones were converged saddles that lead to the products, and those were at most 0.5 eV lower.", "As a test of the program alone, VASP made r²SCAN+rVV10 single points on the same structures for 1099 steps of smaller fragments without spin. Its barriers differed from our DFT code's by a mean 0.004 eV (0.6% of their mean size), and by at most 0.03."], "outcome": "The top is a saddle that was converged on DFT's forces, with a negative curvature along its mode. DFT relaxations from its two sides gave the structures before and after it. Those could stop at 0.05 eV/Å, so either may be a shelf and no true minimum.", "top_above_the_reactants_eV": {"rev-vdW-DF2": 1.38, "r²SCAN+rVV10": 1.54, "optB88-vdW": 1.44, "RPBE": 1.45, "range": "0.16 eV, 11% of their mean size (0.16 eV without RPBE)"}, "reaction_energy_eV": {"rev-vdW-DF2": 0.26, "r²SCAN+rVV10": 0.25, "optB88-vdW": 0.32, "RPBE": 0.47, "range": "0.22 eV, 68% of their mean size (0.07 eV without RPBE)", "signs": "agree"}, "rates": {"about": "By transition-state theory, at kT/h over the highest in free energy of the top and the two sides, with no tunnelling, diffusion or count of equivalent paths. Where two fragments meet, a constant is per site, and is to be multiplied by both coverages. The adsorbate's atoms vibrate harmonically on a rigid slab, with imaginary modes and those under 50 cm⁻¹ raised to that, which understates the entropy of what is loosely bound.", "°C": [200, 300, 400], "forward": {"rev-vdW-DF2_zero_point_change_to_the_top_eV": -0.16, "rev-vdW-DF2_prefactor_over_the_top_at_300_°C_per_s": "6.1e+12", "log10_rate_constant_per_s": {"rev-vdW-DF2": [-0.3, 2.0, 3.7], "r²SCAN+rVV10": [-1.9, 0.7, 2.5], "optB88-vdW": [-1.0, 1.5, 3.2], "RPBE": [-1.0, 1.4, 3.2], "range": [1.6, 1.3, 1.2], "range_without_RPBE": [1.6, 1.3, 1.2]}}, "backward": {"rev-vdW-DF2_zero_point_change_to_the_top_eV": -0.14, "rev-vdW-DF2_prefactor_over_the_top_at_300_°C_per_s": "5.6e+12", "log10_rate_constant_per_s": {"rev-vdW-DF2": [2.3, 4.2, 5.5], "r²SCAN+rVV10": [0.5, 2.6, 4.2], "optB88-vdW": [2.2, 4.1, 5.4], "RPBE": [3.8, 5.3, 6.5], "range": [3.3, 2.7, 2.3], "range_without_RPBE": [1.8, 1.6, 1.3]}}}, "in_rev-vdW-DF2": {"apart": {"Pt(CH2CHCH2)*": "Pt to 3 Pt; C to 1 Pt", "O*": "O to 3 Pt", "Pt(CH2CHCH)*": "Pt to 3 Pt; C to 1 Pt (×3)", "OH*": "O to 2 Pt"}, "along_the_path": {"before": {"eV_against_the_top_on_the_structures_mesh": -0.91, "parting_C2–H3_Å": 1.1, "forming_H3–O10_Å": 2.74, "bonded": "Pt to 3 Pt; C to 1 Pt; O to 3 Pt"}, "top": {"eV_against_the_top_on_the_structures_mesh": 0.0, "parting_C2–H3_Å": 1.38, "forming_H3–O10_Å": 1.25, "bonded": "Pt to 3 Pt; C to 1 Pt; O to 2 Pt"}, "after": {"eV_against_the_top_on_the_structures_mesh": -0.72, "parting_C2–H3_Å": 2.39, "forming_H3–O10_Å": 0.98, "bonded": "Pt to 3 Pt; C to 1 Pt; O to 2 Pt"}}, "at_the_top": {"bonds_to_the_slab_Å": {"Pt1–Pt(s)": [2.61, 2.62, 2.62], "C2–Pt(s)": [2.05], "O10–Pt(s)": [2.05, 2.07]}, "own_bonds_Å": {"C2–H3": 1.38, "Pt1–C5": 2.21, "C2–C5": 1.45, "Pt1–C7": 2.13, "C5–C7": 1.43, "H3–O10": 1.25}, "bader_charge_e": -0.42, "bader_charges_e": {"Pt1": 0.1, "C2": -0.21, "C5": -0.04, "C7": -0.09, "O10": -0.77}, "work_function_eV": {"clean": 5.95, "with_it": 5.26}, "d_band_centre_of_the_bonded_atoms_when_clean_eV": -2.18, "largest_move_of_a_slab_atom_Å": 0.16, "wavenumbers_cm-1": "1471i 64 82 111 123 202 223 310 322 375 437 461 511 586 732 816 920 932 949 1077 1144 1183 1191 1302 1367 1441 2933 3004 3029 3091", "structure_Å": "Pt1 0.00 0.00 1.99; C2 1.97 -2.15 2.06; H3 2.53 -3.40 1.94; H4 2.82 -1.52 2.36; C5 0.77 -1.89 2.84; H6 -0.05 -2.61 2.77; C7 0.69 -0.85 3.82; H8 1.60 -0.33 4.13; H9 -0.12 -0.88 4.56; O10 3.23 -4.36 1.56; Pt(s) -0.86 -1.41 -0.03; Pt(s) -1.06 1.44 0.08; Pt(s) 1.62 0.44 -0.01; Pt(s) 1.74 -2.28 0.03; Pt(s) 2.17 -5.31 0.08; Pt(s) 4.46 -3.60 0.08"}}, "run_times": ["a search for a fragment's poses with the learned potential PET-MAD (85 atoms): 400 s on 16 vCPUs (AMD EPYC).", "a search for a step's saddles with the learned potential PET-MAD (86 atoms): 769 s on 16 vCPUs (AMD EPYC).", "rev-vdW-DF2 search for a saddle and its ends in our DFT code, with the learned potential PET-MAD choosing the steps (86 atoms): 2,429 s on 16 vCPUs (Intel Xeon).", "rev-vdW-DF2 relaxation of a slab in our DFT code (76 atoms): 85 s on 16 vCPUs (Intel Xeon).", "rev-vdW-DF2 single point on a slab in our DFT code, with a search for lower electronic states, 3 runs (76 to 86 atoms): 26 to 679 s each on 16 vCPUs (AMD EPYC).", "r²SCAN+rVV10 single point on a slab in our DFT code, with a search for lower electronic states, 2 runs (76 to 86 atoms): 201 to 580 s each on 16 vCPUs (AMD EPYC, Intel Xeon).", "optB88-vdW single point on a slab in our DFT code, with a search for lower electronic states, 2 runs (76 to 86 atoms): 106 to 143 s each on 16 vCPUs (AMD EPYC).", "RPBE single point on a slab in our DFT code, with a search for lower electronic states, 2 runs (76 to 86 atoms): 88 to 89 s each on 16 vCPUs (AMD EPYC, Intel Xeon).", "searches for saddles and their ends with a learned potential, and not DFT (86 atoms): 17 s on one shared H100.", "rev-vdW-DF2 force constants of an adsorbate by finite differences in our DFT code, 2 runs (86 atoms): 908 to 2,326 s each on 16 vCPUs (Intel Xeon)."]}